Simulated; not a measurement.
{"formula": "BaPdSnGe2", "space_group": "I4mm", "property": "relaxed structure and formation energy", "method": {"name": "r²SCAN", "program": "dft", "known_error": "On alloys and other crystals with few anions or none in our tests, it missed measured formation enthalpies by 0.05 eV per atom and volumes by 1.5% on average. Its competing phases and elements may have used any of our builds. Put on one zero, their energies agreed within 0.13 meV per atom in nine of ten, but about one magnetic run in fifty ended in another state."}, "notes": ["A learned potential took the relaxation's first steps, and DFT finished it. No distortion of lower symmetry was looked for, except any that an order of spins or orbitals brings, so the crystal may be unstable against one.", "The values with spin–orbit coupling rest on a further run, with no atom moved. All the others leave it out.", "The hull is built from a list of measured and predicted phases of these elements, in the same method. Most of those were relaxed by a learned potential and then loosely by DFT, which in a few left the potential's cell as it was.", "In our tests the cohesive energies of 22 transition metals missed by 0.4 eV per atom on average, and a compound carries its elements' errors in proportion.", "The states at the Fermi level are averaged over about 0.1 eV.", "Our list of phases has no other structure of this formula, so none was compared.", "r²SCAN puts grey tin, the reference for Sn, about 0.1 eV per atom too far below white tin, the metal (against the real difference in Mehl et al., arXiv:2010.07168). So a metal's formation energy can be about 0.1 eV too high for each Sn atom, as our fit to measured intermetallics also finds, with a wide scatter. That changes its energy above the hull only where elemental Sn is a competing phase."], "structure": {"cell": {"a": 4.731, "c": 10.586}, "sites": [["Ba", "2a", 0, 0, 0], ["Pd", "2a", 0, 0, 0.3473], ["Sn", "2a", 0, 0, 0.6059], ["Ge", "4b", 0, 0.5, 0.2559]], "relaxed_in": "r²SCAN", "before_relaxation": {"source": "a calculated one from the Open Quantum Materials Database", "space_group": "I4mm", "cell": {"a": 4.751, "c": 10.769}, "sites": [["Ba", "2a", 0, 0, 0], ["Pd", "2a", 0, 0, 0.3501], ["Sn", "2a", 0, 0, 0.6052], ["Ge", "4b", 0, 0.5, 0.2565]]}}, "values": {"formation_energy_eV_per_atom": -0.594, "energy_above_hull_meV_per_atom": 21, "cohesive_energy_eV_per_atom": 4.02, "band_gap_eV": 0.0, "states_at_fermi_level_per_eV_per_atom": 0.35, "unenhanced_sommerfeld_coefficient_mJ_per_K2_per_mol_of_atoms": 0.82, "density_g_per_cm3": 7.12, "volume_Å3_per_atom": 23.69, "magnetic_order": "none", "formation_energy_with_spin_orbit_eV_per_atom": -0.593, "band_gap_with_spin_orbit_eV": 0.0, "states_at_fermi_level_with_spin_orbit_per_eV_per_atom": 0.34, "dimensions_of_bonding": 3, "is_polar": true, "nearest_neighbours_Å": {"Pd–Ge": 2.56, "Pd–Sn": 2.74, "Ba–Ge": 3.5}, "neighbours": {"Ba": "8 Ge (4 at 3.50 and 4 at 3.60 Å), 4 Sn at 3.53 Å and 5 Pd (1 at 3.68 and 4 at 3.72 Å) [1 more Sn at 4.17 Å]", "Pd": "4 Ge at 2.56 Å, 1 Sn at 2.74 Å and 5 Ba (1 at 3.68 and 4 at 3.72 Å)", "Sn": "1 Pd at 2.74 Å, 4 Ge at 2.85 Å and 4 Ba at 3.53 Å [1 more Ba at 4.17 Å]", "Ge": "2 Pd at 2.56 Å (135° apart), 2 Sn at 2.85 Å, 4 Ge at 3.35 Å and 4 Ba (2 at 3.50 and 2 at 3.60 Å)"}, "lowest_mixture_of_other_formulas": [{"formula": "BaPdGe3", "space_group": "I4mm", "share_of_atoms": 0.667, "formation_energy_eV_per_atom": -0.585, "structure_is_from": "the Materials Project"}, {"formula": "BaPdSn3", "space_group": "I4mm", "share_of_atoms": 0.333, "formation_energy_eV_per_atom": -0.674, "structure_is_from": "the Materials Project"}], "energy_above_that_mixture_meV_per_atom": 21}, "notes_on_the_results": {"notes": ["The formation energy is relative to bcc Ba, fcc Pd (ferromagnetic in r²SCAN, unlike the real metal; the moments lower that metal by about 10 meV per Pd atom), grey Sn and diamond Ge.", "No moments survive from a start with parallel spins."]}, "run_times": {"relaxation_and_ground_state": ["The learned potential PET-MAD, first guess at the structure, which DFT may not use (5 atoms): 14 s on 4 vCPUs (AMD EPYC).", "r²SCAN single point, 4 runs (5 atoms): from 8 s (256 k-points, light settings) to 13 s (256 k-points, spin-polarised, light settings) on 4 vCPUs (AMD EPYC), summing to 43 s.", "r²SCAN relaxation (5 atoms, 400 k-points, 5 steps): 23 s on 4 vCPUs (AMD EPYC).", "r²SCAN relaxation (5 atoms, 864 k-points, 4 steps): 10 s on 16 vCPUs (AMD EPYC).", "r²SCAN single point with band energies (5 atoms, 400 k-points, bands at 199 k-points): 28 s on 4 vCPUs (AMD EPYC).", "r²SCAN single point with density of states (5 atoms, 147 k-points, 1,176-point k-mesh for the density of states): 17 s on 4 vCPUs (AMD EPYC).", "r²SCAN+SOC single point with density of states (5 atoms, 147 k-points, 1,176-point k-mesh for the density of states): 15 s on 16 vCPUs (AMD EPYC).", "Together these used 15 vCPU-minutes."]}}